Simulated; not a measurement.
{"formula": "TlCl3", "space_group": "C2/m", "property": "effective masses", "method": {"name": "r²SCAN+rVV10 without spin–orbit coupling or phonons, as the bare bands' conductivity masses, averaged over each edge's carriers at 300 K", "program": "The DFT code and BoltzTraP2 26.3.1", "known_error": "We have no test on bands as narrow as its holes', whose masses depend strongly on the functional, and whose real carriers often hop as small polarons, while in our tests the electrons' masses of 12 semiconductors were 8% off HSE06's."}, "notes": ["The layers lie in the ab plane.", "A carrier's mass is the harmonic mean over directions.", "The distance to the next band is the least at one k-point, among the states within 0.1 eV of the edge.", "Coordinates of k are in the reciprocal axes of the conventional cell.", "The remaining notes are on the crystal's structure and ground state.", "The gap of a halide in r²SCAN+rVV10 is typically 25 to 35% too narrow, by our tests."], "caution": "Some of these results are doubtful; see the notes after them.", "structure": {"cell": {"a": 6.576, "b": 11.373, "c": 6.296, "beta": 109.95}, "sites": [["Tl", "4g", 0, 0.1664, 0], ["Cl", "4i", 0.2326, 0, 0.2535], ["Cl", "8j", 0.2457, 0.1731, 0.7511]], "relaxed_in": "r²SCAN+rVV10", "starting_structure": "a calculated one from the Materials Project"}, "values": {"electron_mass_mₑ": 0.58, "electron_masses_by_direction_mₑ": {"at 13° from the normal to the ab plane": 0.5, "at 13° from a": 0.62, "along b": 0.63}, "electron_mass_within_layers_mₑ": 0.62, "electron_density_of_states_mass_mₑ": 0.55, "effective_density_of_conduction_states_at_300_K_per_cm3": 1e+19, "conduction_bottom_at": "Γ", "distance_to_the_next_conduction_band_eV": 0.56, "hole_mass_mₑ": 3.2, "hole_masses_by_direction_mₑ": {"at 5° from the normal to the ab plane": 1.9, "along b": 4.6, "at 5° from a": 4.8}, "hole_mass_within_layers_mₑ": 4.7, "hole_density_of_states_mass_mₑ": 14, "effective_density_of_valence_states_at_300_K_per_cm3": 1.3e+21, "valence_top_at": "near k = (0.42, 1, −0.33)", "distance_to_the_next_valence_band_eV": 0.0}, "ground_state": {"method": "r²SCAN+rVV10", "program": "dft", "energy_above_hull_meV_per_atom": 0, "magnetic_order": "none"}, "notes_on_the_results": {"notes": ["HSE06 puts the valence top at zone-boundary point k = (0, 1, 0), so the holes' masses may differ from these."]}, "run_times": {"this_property": ["r²SCAN+rVV10 single point with band energies, 5 runs (8 atoms, 36 k-points): from 7 s (bands at 320 k-points) to 15 s (bands at 289 k-points) on 16 vCPUs, summing to 48 s.", "r²SCAN+rVV10 single point with band energies (8 atoms, 36 k-points, bands at 1 k-point): 8 s on 4 vCPUs (Intel Xeon).", "BoltzTraP2, band interpolation and Boltzmann transport (8 atoms, 9 bands, 599 irreducible k-points): 9 s on 4 vCPUs (Intel Xeon).", "Together these used 14 vCPU-minutes."]}}